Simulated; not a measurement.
{"formula": "Rb2CuHgF6", "space_group": "I4/mmm", "property": "magnetic ground state among collinear orders", "method": {"name": "r²SCAN", "program": "dft", "known_error": "On insulators without a U in our tests, it told rightly whether a magnet has a net moment or is an antiferromagnet in 124 of 135, missed measured ordered moments by 0.4 μB on average, and gave an order to 9 of 22 that really have none. Its competing phases and elements may have used any of our builds. Put on one zero, their energies agreed within 0.13 meV per atom in nine of ten, but about one magnetic run in fifty ended in another state."}, "notes": ["The moments are spins alone, and a site's is that within a sphere whose radius is about 0.4 of its atom's shortest bond.", "A label such as F2 counts that element's sites, in the structure's order.", "The values with spin–orbit coupling rest on a further run, with no atom moved and the spins started along c. All the others leave it out."], "caution": "Some of these results are doubtful; see the notes after them.", "structure": {"cell": {"a": 6.086, "c": 8.817}, "sites": [["Rb", "4d", 0, 0.5, 0.25], ["Cu", "2a", 0, 0, 0], ["Hg", "2b", 0, 0, 0.5], ["F", "4e", 0, 0, 0.2595], ["F", "8h", 0.2216, 0.2216, 0]], "relaxed_in": "r²SCAN", "starting_structure": "a calculated one from the Open Quantum Materials Database"}, "values": {"magnetic_order": "ferromagnetic", "kind_of_order_is_decided_in_this_method": false, "net_moment_μB_per_formula_unit": 1.0, "magnetisation_T": 0.071, "site_moments_μB": {"Cu": 0.75, "F2": 0.05}, "with_spin_orbit": {"sizes_of_spin_moments_μB": {"Cu": 0.75}, "net_spin_moment_μB_per_formula_unit": 1.0}, "without_it_on_the_same_k_points": {"sizes_of_spin_moments_μB": {"Cu": 0.75}, "net_spin_moment_μB_per_formula_unit": 1.0}, "list_of_orders_from_another_structure_or_filling": [{"order": "parallel spins", "energy_meV_per_magnetic_atom": 0}, {"order": "spins opposed in all of the Cu–Cu pairs at 6.09 Å and half at 6.16 Å", "energy_meV_per_magnetic_atom": 0.8}, {"order": "spins opposed in none of the Cu–Cu pairs at 6.09 Å and all at 6.16 Å", "energy_meV_per_magnetic_atom": 6.6}]}, "ground_state": {"method": "r²SCAN", "program": "dft", "energy_above_hull_meV_per_atom": 0}, "notes_on_the_results": {"notes": ["Opposed spins lay about as low or lower in the rougher runs, and that order may not have been relaxed in the structure by which parallel spins then gained, so the kind of order isn't decided.", "By their coarse meshes of k-points, the list's energies can be several meV off.", "The runs in the list of orders had another structure, spin state or filling of the orbitals than the ground state, so their energies don't measure the coupling of its spins.", "The crystal's relaxation began in space group Fm-3m with 10 atoms in the primitive cell, and didn't keep that symmetry.", "This is the lowest state found from 12 collinear starts. The list's distances and energies, per Cu, are from rougher runs with fewer k-points, on one structure close to the final one. With the two compared states relaxed and with the full k-points, the best other state lies 0.8 meV per Cu higher. The gap depends on the magnetic order: on the k-points of the final runs in r²SCAN, an order with opposed spins at +0.8 meV per Cu has a gap about 0.3 eV wider than the given order's.", "The starting structure's symmetry leaves electrons in a partly filled degenerate level, so strains that split it were tried too, and led to this state.", "Parallel spins gain 227 meV per Cu on leaving the crystal's symmetry, under which the electrons share a degenerate level's orbitals equally. That comes from filling some of those orbitals rather than others, together with the distortion, and mostly from the filling if the atoms hardly move.", "Without a U, the gap in r²SCAN of a compound with moments on an open d shell can be several times too narrow."]}}